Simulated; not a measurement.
{"film": "amorphous Ta₃N₅", "gas": "HBr", "bond": "Ta–N", "reaction": "Ta–N + HBr → Ta–Br + H–N", "method": "Plane-wave PAW DFT in VASP 6.6.1, at Γ, in fixed periodic cells with one molecule and no spin. The learned potential PET-MAD, with D3(BJ), proposed paths from each bond's roomiest sides, chose the bonds that DFT repeats, and chose the optimiser's steps. r²SCAN+rVV10 converged every minimum and saddle on its own forces at 400 eV, and relaxed down both sides of each saddle. Vibrations, and the energies that an outcome or a doubt quotes, are also at those settings. The other energies are single points at those structures, at 600 eV and with harder PAW datasets for most non-metals, in r²SCAN+rVV10, r²SCAN, rev-vdW-DF2 and PBE0-D3(BJ), of which the last three may prefer other structures. The top and the products were also tried as a triplet and with opposed spins, in r²SCAN+rVV10.", "cells": "The film is modelled by 5 periodic cells, with no surface, which were chosen from 8 for a low energy and a wide gap. They were quenched from the melt, with springs to keep hot anions from pairing: 3 by the learned potential NEP89, under 1 GPa, at a median of about 40 K/ps and 2 by the learned potential PET-MAD-S 1.6 at a median of about 300 K/ps. The learned potential PET-MAD-S 1.6 then annealed each briefly and kept whichever of 230 or more local disturbances lowered it, and r²SCAN+rVV10 relaxed it to zero stress. This record uses 3 of them, with their atoms relaxed again in VASP.", "atoms_in_a_cell": {"N": 70, "Ta": 42}, "check_against_measurements": "These reactions missed our check against the literature, which is thin, and covers only H₂O and H₂ at Si–O, Ge–O, Si–Si and Si–N. With zero-point energies, r²SCAN+rVV10's lowest energies of reaction were 0.5 to 1.6 eV under four measured enthalpies, in silica, a sodium silicate and amorphous silicon, with one sign right. That mean error of 1.1 eV, or 530% of their size, misses both our first mark of 35% and the looser 0.3 eV that replaced it. Looking afterwards, we found each measured value between our lowest and typical ones, so these quickly made cells' most strained bonds are probably weaker than those that such measurements see. Only two of three measured orders were right, as H₂ came out harder to free from silicon than from its nitride. Two barriers met their mark of 25% on average, which says little: H₂'s release from silicon was 36% too high, and SiO₂'s typical barrier for H₂O matched a value that a model only extrapolates from the growth of cracks.", "known_errors": "In 14 such reactions of small molecules, all four functionals put the top too low against CCSD(T), by 0.16 to 0.23 eV on average (12 to 18%). So their agreement doesn't bound the error, and a rate may be 10³ to 10⁴ times too high at 25 °C, though tunnelling would raise the true one. Their energies of reaction were 0.03 to 0.05 eV off (4 to 8%). At 26 bonds in films, none of them a sulphide or selenide, our second DFT code agreed in r²SCAN+rVV10 to about 0.01 eV (1 to 2%). So did a 2×2×2 mesh, but for In₂O₃ and silicon's Si–Si, where it was 0.05 to 0.08 eV higher (3 to 13%). The search can miss the molecule's lowest pose near a bond, which leaves a barrier too low. The rest is by the learned potential. In a cell twice as wide, tops moved by 0.05 eV on average (3%) and products by 0.08 eV (13%), mostly down. The choice of random bonds leaves a typical value unsure by about 0.2 eV (11% of a top, and 27% of an energy of reaction), and a lowest value depends on these cells' few most strained bonds. The search is less sure in a film with a metal. In three of six such cases, twice the effort found a top or products 0.3 to 0.4 eV lower (about half the lowest values' mean size). It moved medians by up to 0.4 eV (45% of their mean size) for H₂O, and by up to 1.9 eV (160%) for HBr in Al₂O₃, so a large molecule's typical values in a dense film mean little.", "definitions": "The molecule H–Y splits across one of the film's bonds M–X, to give M–Y and X–H. Here M is Ta, X is N, and Y is the molecule's Br. At a metal, Y usually ends among several cations, of which M is only one and needn't be the nearest, so a film's different bonds can give much the same products. Energies over the free gas include the strain of making room in a cell of fixed volume, which a surface would spare, and which can outweigh the bonds' own energies in a dense film or for a large molecule. The molecule reacts alone, inside the film. A second molecule, a surface, a charge or a radical can lower the barrier greatly. Other reactions, as where H goes to an atom that isn't bonded to M, weren't searched, and may be easier or end lower. These products too may lie lower once they have moved further apart. The top is the path's highest saddle, and the barrier counts from the lowest minimum found before it, which is usually the intact molecule near the bond or bound to M. Its way through the film to that minimum isn't included, and may be the slower step. The potential also proposed other forms of the molecule and of the products near the path's two ends, and the ways between those and the path weren't followed. The energy of reaction is that of the products' lowest form found. Where the film relaxed lower once the gas was taken away, energies count from that. Rates are for one bond, by harmonic transition-state theory, with no tunnelling or back reaction. Only the molecule, M, X and X's own H vibrate, none more softly than 60 cm⁻¹. A prefactor goes with the barrier as given, and so holds the zero-point term. The rate at 1 bar is the rate once there times the chance that a molecule is there, in equilibrium with an ideal gas, and free energies have each gas at 1 bar. The film needn't last at these temperatures.", "search": "The cells have 718 such bonds. The potential searched 24 at random, and 24 more whose tops or products were their cell's lowest in a quicker look at the rest. At the random ones it found the molecule falling apart once it was put there at 9, products that didn't last at 6, no path at 3, the molecule splitting at another bond first at 3, a saddle at 2 and other bonds reacting too or instead at 1. Those counts aren't DFT's.", "summary_eV": {"the lowest top over the free gas": {"note": "Of the 8 bonds studied, the molecule splits at another bond first at 3 and falls apart with no barrier once it's put there at 4. The lowest start with no barrier lies about 2.0 eV over the free gas, in r²SCAN+rVV10."}, "the barrier at the bond with the lowest top": {"note": "Of the 8 bonds studied, the molecule splits at another bond first at 3 and falls apart with no barrier once it's put there at 4."}, "the lowest energy of reaction": {"r²SCAN+rVV10": -0.63, "r²SCAN": -0.12, "rev-vdW-DF2": -0.65, "PBE0-D3(BJ)": -0.95, "note": "M and X stay bonded."}, "a typical top over the free gas": {"note": "Of the 3 typical bonds studied, the molecule splits at another bond first at 1 and falls apart with no barrier once it's put there at 1."}, "a typical barrier": {"note": "None is given at a metal, where it would mostly measure dragging a bound molecule from another cation to a crowded bond."}, "a typical energy of reaction": {"r²SCAN+rVV10": 2.23, "r²SCAN": 2.71, "rev-vdW-DF2": 2.19, "PBE0-D3(BJ)": 1.65, "note": "It's over 3 bonds. The potential found a path of this reaction's own at only 11 of 24 random bonds. M and X stay bonded at 2 of them. "}}, "methods_agree_on": {"the sign of the lowest energy of reaction": true, "the sign of a typical energy of reaction": true, "the order of their energies of reaction": false}, "bonds": [{"cell": 1, "atoms_M_and_X": [81, 53], "chosen_for": "a low top", "outcome": "By DFT, the molecule splits at another bond first, so only these products are given, as DFT relaxed them from the potential's. M and X stay bonded in the products.", "over_the_free_gas_and_the_bare_film_eV": {"products": {"r²SCAN+rVV10": -0.04, "r²SCAN": 0.42, "rev-vdW-DF2": 0.11, "PBE0-D3(BJ)": -0.61}}, "r²SCAN+rVV10": {"zero-point_energies_to_add_eV": {"products": 0.18}, "bare_film": {"M's_neighbours_Å": "N 1.90, N 2.11, N 2.16, N 2.17, N 2.22, N 2.27", "X's_neighbours_Å": "Ta 1.90, Ta 1.93", "angles_at_X_from_M_degrees": [145], "distances_Å": {"M–X": 1.9}, "Bader_charges": {"M": 2.6, "X": -1.31}, "gap_at_Γ_eV": {"r²SCAN+rVV10": 1.72, "PBE0-D3(BJ)": 3.08}}, "products": {"distances_Å": {"M–X": 2.15, "M–Y": 2.62, "Y–H": 2.78, "X–H": 1.03}, "Bader_charges": {"M": 2.61, "X": -1.44, "Y": -0.49, "H": 0.44}, "Y's_neighbours_Å": "Ta 2.62, Ta 2.70", "other_bonds_changed": {"made": {"N–Ta": 1, "N(X)–Ta": 1, "Ta–Br(Y)": 1}, "parted": {"N–Ta": 2}}, "gap_at_Γ_eV": {"r²SCAN+rVV10": 1.65, "PBE0-D3(BJ)": 3.01}}, "atoms_about_M_in_the_products_Å": "Ta(M) 0.00 0.00 0.00; N -1.69 -0.91 0.57; N 0.94 -1.83 -0.03; N(X) -0.79 1.34 1.49; N -1.31 -0.06 -1.75; N 1.82 0.53 1.21; N 1.56 0.13 -1.88; H(H) 0.07 1.76 1.85; Br(Y) 0.22 2.48 -0.83; N 0.01 -1.00 2.78; Ta -1.93 -0.38 2.68; N -3.20 0.86 1.46; Ta 2.50 1.89 -2.14; Ta 1.46 0.10 3.54; Ta -2.15 2.54 2.32; N 0.35 1.80 3.83; N 2.13 3.54 1.90; N 1.98 3.78 -2.25; N -2.29 1.34 4.04; Ta 1.66 3.24 3.89", "rates": {"25 °C": {"free_energy_of_reaction_eV": 0.61}, "400 °C": {"free_energy_of_reaction_eV": 1.25}, "900 °C": {"free_energy_of_reaction_eV": 2.07}}}}, {"cell": 1, "atoms_M_and_X": [102, 53], "chosen_for": "a low top", "outcome": "Once put beside the bond, the molecule falls apart with no barrier. It was let go from a structure that the potential had relaxed with the molecule held together, which is no minimum, and which r²SCAN+rVV10 at 400 eV puts about 2.2 eV over the free gas. M and X stay bonded in the products.", "over_the_free_gas_and_the_bare_film_eV": {"products": {"r²SCAN+rVV10": 0.03, "r²SCAN": 0.51, "rev-vdW-DF2": 0.16, "PBE0-D3(BJ)": -0.41}}, "r²SCAN+rVV10": {"zero-point_energies_to_add_eV": {"products": 0.17}, "bare_film": {"M's_neighbours_Å": "N 1.93, N 2.07, N 2.13, N 2.14, N 2.19, N 2.23", "X's_neighbours_Å": "Ta 1.90, Ta 1.93", "angles_at_X_from_M_degrees": [145], "distances_Å": {"M–X": 1.93}, "Bader_charges": {"M": 2.58, "X": -1.31}, "gap_at_Γ_eV": {"r²SCAN+rVV10": 1.72, "PBE0-D3(BJ)": 3.08}}, "products": {"distances_Å": {"M–X": 2.2, "M–Y": 2.68, "Y–H": 2.31, "X–H": 1.04}, "Bader_charges": {"M": 2.59, "X": -1.4, "Y": -0.55, "H": 0.38}, "Y's_neighbours_Å": "Ta 2.59, Ta 2.68, Ta 2.95", "other_bonds_changed": {"made": {"N(X)–Ta": 1, "Ta–Br(Y)": 2}}, "gap_at_Γ_eV": {"r²SCAN+rVV10": 1.64, "PBE0-D3(BJ)": 2.99}}, "atoms_about_M_in_the_products_Å": "Ta(M) 0.00 0.00 0.00; N -0.08 1.67 1.13; N -1.30 -1.58 -0.65; N -0.40 -1.20 1.74; N 1.88 -0.41 0.98; N -1.19 1.28 -1.32; N(X) 0.68 -1.00 -1.84; Br(Y) 1.54 1.62 -1.49; H(H) 0.99 -0.34 -2.58; N -2.62 0.00 1.01; Ta -0.78 2.97 -0.26; Ta -1.14 -2.18 -2.72; Ta -1.49 1.19 -3.28; N 0.14 -3.54 -1.58; Ta 1.93 -2.49 -2.43; N 3.46 -1.62 -1.21; N -0.85 -0.48 -4.07; N 4.24 1.25 -0.39; Ta 3.50 3.02 -0.53; N 0.57 -2.60 -4.00; N 3.05 3.62 -2.49", "rates": {"25 °C": {"free_energy_of_reaction_eV": 0.68}, "400 °C": {"free_energy_of_reaction_eV": 1.32}, "900 °C": {"free_energy_of_reaction_eV": 2.15}}}}, {"cell": 1, "atoms_M_and_X": [106, 69], "chosen_for": "low products", "outcome": "Once put beside the bond, the molecule falls apart with no barrier. It was let go from a structure that the potential had relaxed with the molecule held together, which is no minimum, and which r²SCAN+rVV10 at 400 eV puts about 2.4 eV over the free gas. M and X stay bonded in the products.", "over_the_free_gas_and_the_bare_film_eV": {"products": {"r²SCAN+rVV10": -0.63, "r²SCAN": -0.12, "rev-vdW-DF2": -0.65, "PBE0-D3(BJ)": -0.95}}, "r²SCAN+rVV10": {"zero-point_energies_to_add_eV": {"products": 0.16}, "bare_film": {"M's_neighbours_Å": "N 1.94, N 1.95, N 2.04, N 2.11, N 2.12", "X's_neighbours_Å": "Ta 1.94, Ta 2.07, Ta 2.10", "angles_at_X_from_M_degrees": [100, 102], "distances_Å": {"M–X": 1.94}, "Bader_charges": {"M": 2.56, "X": -1.41}, "gap_at_Γ_eV": {"r²SCAN+rVV10": 1.72, "PBE0-D3(BJ)": 3.08}}, "products": {"distances_Å": {"M–X": 2.05, "M–Y": 3.09, "Y–H": 3.01, "X–H": 1.02}, "Bader_charges": {"M": 2.61, "X": -1.48, "Y": -0.6, "H": 0.46}, "Y's_neighbours_Å": "Ta 2.77, Ta 2.80, Ta 2.88, Ta 3.09, Ta 3.12, Ta 3.30", "other_bonds_changed": {"made": {"Ta–Br(Y)": 4}}, "gap_at_Γ_eV": {"r²SCAN+rVV10": 1.66, "PBE0-D3(BJ)": 2.99}}, "atoms_about_M_in_the_products_Å": "Ta(M) 0.00 0.00 0.00; N -0.13 -1.69 1.04; N -0.52 0.37 -1.88; N(X) 1.57 0.28 1.28; N -0.62 2.00 0.16; N 1.65 -0.87 -1.11; N -2.45 -0.08 0.66; H(H) 1.76 1.19 1.70; Br(Y) -0.98 0.74 2.84; Ta 3.22 -0.50 0.16; Ta 1.26 -1.43 2.68; Ta -1.95 -1.83 1.98; Ta -2.78 1.97 1.14; N 1.90 3.18 1.04; N 3.11 -1.56 1.95; N 4.07 1.29 0.39; N 1.13 -0.49 4.45; N 1.75 2.26 4.06; Ta 2.42 3.59 2.99; Ta 0.52 1.27 5.15; N -1.19 2.49 5.00", "rates": {"25 °C": {"free_energy_of_reaction_eV": 0.0}, "400 °C": {"free_energy_of_reaction_eV": 0.62}, "900 °C": {"free_energy_of_reaction_eV": 1.42}}}}, {"cell": 1, "atoms_M_and_X": [110, 39], "chosen_for": "a low top", "outcome": "By DFT, the molecule splits at another bond first, so only these products are given, as DFT relaxed them from the potential's. M and X stay bonded in the products.", "over_the_free_gas_and_the_bare_film_eV": {"products": {"r²SCAN+rVV10": 0.35, "r²SCAN": 0.83, "rev-vdW-DF2": 0.44, "PBE0-D3(BJ)": -0.14}}, "r²SCAN+rVV10": {"zero-point_energies_to_add_eV": {"products": 0.16}, "bare_film": {"M's_neighbours_Å": "N 2.00, N 2.00, N 2.00, N 2.01, N 2.05", "X's_neighbours_Å": "Ta 1.96, Ta 2.00, Ta 2.02", "angles_at_X_from_M_degrees": [113, 137], "distances_Å": {"M–X": 2.0}, "Bader_charges": {"M": 2.56, "X": -1.53}, "gap_at_Γ_eV": {"r²SCAN+rVV10": 1.72, "PBE0-D3(BJ)": 3.08}}, "products": {"distances_Å": {"M–X": 2.17, "M–Y": 3.09, "Y–H": 2.84, "X–H": 1.05}, "Bader_charges": {"M": 2.55, "X": -1.56, "Y": -0.54, "H": 0.46}, "Y's_neighbours_Å": "Ta 2.59, Ta 2.69, Ta 3.09", "other_bonds_changed": {"made": {"N–Ta": 1, "Ta–Br(Y)": 2}}, "gap_at_Γ_eV": {"r²SCAN+rVV10": 1.59, "PBE0-D3(BJ)": 2.96}}, "atoms_about_M_in_the_products_Å": "Ta(M) 0.00 0.00 0.00; N 0.71 -1.27 1.30; N -1.83 0.45 0.59; N 1.02 1.27 1.15; N -0.39 -1.60 -1.20; N(X) 0.68 1.24 -1.65; H(H) 0.60 0.62 -2.49; Ta 0.81 -2.96 0.04; Br(Y) 2.37 -1.35 -1.45; Ta -0.50 2.85 -1.87; Ta -0.70 -1.74 -3.14; N 3.15 2.19 -0.24; Ta 2.56 2.18 -2.21; N 0.54 -0.56 -4.04; Ta 4.25 0.11 -0.42; N 1.56 -3.93 -1.57; N 3.85 0.77 -2.38; N 1.72 2.13 -4.05; N 5.03 -1.63 -0.24; Ta 1.24 0.62 -5.28", "rates": {"25 °C": {"free_energy_of_reaction_eV": 0.98}, "400 °C": {"free_energy_of_reaction_eV": 1.62}, "900 °C": {"free_energy_of_reaction_eV": 2.45}}}}, {"cell": 2, "atoms_M_and_X": [105, 36], "chosen_for": "being typical", "outcome": "By DFT, the molecule splits at another bond first, so only these products are given, as DFT relaxed them from the potential's. M and X stay bonded in the products.", "over_the_free_gas_and_the_bare_film_eV": {"products": {"r²SCAN+rVV10": 2.41, "r²SCAN": 2.87, "rev-vdW-DF2": 2.43, "PBE0-D3(BJ)": 1.73}}, "r²SCAN+rVV10": {"zero-point_energies_to_add_eV": {"products": 0.15}, "bare_film": {"M's_neighbours_Å": "N 1.94, N 1.97, N 2.04, N 2.07, N 2.14", "X's_neighbours_Å": "Ta 2.04, Ta 2.11, Ta 2.18, Ta 2.25", "angles_at_X_from_M_degrees": [97, 98, 140], "distances_Å": {"M–X": 2.04}, "Bader_charges": {"M": 2.53, "X": -1.6}, "gap_at_Γ_eV": {"r²SCAN+rVV10": 1.62, "PBE0-D3(BJ)": 2.97}}, "products": {"distances_Å": {"M–X": 2.27, "M–Y": 2.6, "Y–H": 2.32, "X–H": 1.04}, "Bader_charges": {"M": 2.49, "X": -1.57, "Y": -0.52, "H": 0.4}, "Y's_neighbours_Å": "Ta 2.60, Ta 2.63, Ta 2.84", "other_bonds_changed": {"made": {"Ta–Br(Y)": 2}, "parted": {"N–Ta": 1}}, "gap_at_Γ_eV": {"r²SCAN+rVV10": 1.31, "PBE0-D3(BJ)": 2.64}}, "atoms_about_M_in_the_products_Å": "Ta(M) 0.00 0.00 0.00; N -0.95 0.58 -1.56; N 1.18 -1.19 -0.98; N -1.19 -1.18 1.09; N 0.73 0.47 1.97; H(H) 0.39 2.13 0.16; N(X) 1.07 1.91 -0.59; Br(Y) -1.81 1.71 0.76; N 3.10 -0.02 0.18; Ta 2.59 0.63 -1.62; Ta -0.07 2.30 -2.41; Ta 1.08 2.16 2.94; N -1.31 3.52 -1.66; N 0.36 3.74 1.64; N 2.84 2.59 1.52; N 2.18 1.85 -3.25; N -3.69 0.80 2.15; Ta 1.78 3.97 0.08; Ta -3.34 3.12 -1.17; Ta -1.59 3.79 2.35; N 1.59 4.06 -1.90; N -2.41 4.26 0.41", "rates": {"25 °C": {"free_energy_of_reaction_eV": 3.04}, "400 °C": {"free_energy_of_reaction_eV": 3.67}, "900 °C": {"free_energy_of_reaction_eV": 4.49}}}}, {"cell": 2, "atoms_M_and_X": [112, 51], "chosen_for": "being typical", "outcome": "The path has one saddle. The products' lowest form is 0.08 eV under the path's own end. M and X are still bonded at the path's end, so any barrier to their parting isn't included.", "over_the_free_gas_and_the_bare_film_eV": {"before the top": {"r²SCAN+rVV10": 3.88, "r²SCAN": 4.35, "rev-vdW-DF2": 3.78, "PBE0-D3(BJ)": 3.18}, "top": {"r²SCAN+rVV10": 4.15, "r²SCAN": 4.62, "rev-vdW-DF2": 4.04, "PBE0-D3(BJ)": 3.48}, "products": {"r²SCAN+rVV10": 2.16, "r²SCAN": 2.64, "rev-vdW-DF2": 2.18, "PBE0-D3(BJ)": 1.54}}, "barrier_eV": {"r²SCAN+rVV10": 0.27, "r²SCAN": 0.27, "rev-vdW-DF2": 0.26, "PBE0-D3(BJ)": 0.29}, "r²SCAN+rVV10": {"zero-point_energies_to_add_eV": {"before the top": 0.1, "top": 0.04, "products": 0.18}, "top's_imaginary_wavenumber_with_the_rest_of_the_film_held_per_cm": 811, "bare_film": {"M's_neighbours_Å": "N 1.95, N 1.95, N 2.12, N 2.13, N 2.18, N 2.29", "X's_neighbours_Å": "Ta 1.95, Ta 2.12, Ta 2.43, Ta 2.49", "angles_at_X_from_M_degrees": [88, 99, 171], "distances_Å": {"M–X": 2.12}, "Bader_charges": {"M": 2.62, "X": -1.54}, "gap_at_Γ_eV": {"r²SCAN+rVV10": 1.62, "PBE0-D3(BJ)": 2.97}}, "before the top": {"distances_Å": {"M–X": 2.17, "M–Y": 2.57, "Y–H": 1.46, "X–H": 2.54}, "Bader_charges": {"M": 2.56, "X": -1.53, "Y": -0.12, "H": 0.14}, "Y's_neighbours_Å": "H 1.46, Ta 2.57, Ta 2.86, Ta 2.98, Ta 3.10, Ta 3.22", "other_bonds_changed": {"made": {"Ta–Br(Y)": 3}}, "gap_at_Γ_eV": {"r²SCAN+rVV10": 1.63, "PBE0-D3(BJ)": 2.97}}, "top": {"distances_Å": {"M–X": 2.26, "M–Y": 2.53, "Y–H": 1.52, "X–H": 1.7}, "Bader_charges": {"M": 2.55, "X": -1.52, "Y": -0.21, "H": 0.23}, "other_bonds_changed": {"made": {"Ta–Br(Y)": 2}}, "gap_at_Γ_eV": {"r²SCAN+rVV10": 1.61, "PBE0-D3(BJ)": 2.95}}, "products": {"distances_Å": {"M–X": 3.46, "M–Y": 2.48, "Y–H": 3.82, "X–H": 1.03}, "Bader_charges": {"M": 2.5, "X": -1.44, "Y": -0.5, "H": 0.44}, "Y's_neighbours_Å": "Ta 2.48, Ta 2.53, Ta 3.13", "other_bonds_changed": {"made": {"N(X)–Ta": 1, "Ta–Br(Y)": 1}, "parted": {"N–Ta": 1, "N(X)–Ta": 2}}, "gap_at_Γ_eV": {"r²SCAN+rVV10": 1.57, "PBE0-D3(BJ)": 2.91}}, "atoms_about_M_at_the_top_Å": "Ta(M) 0.00 0.00 0.00; N 0.50 -0.78 1.67; N 1.55 1.25 0.08; N 0.89 -1.60 -0.82; N -1.60 1.12 0.84; N(X) -0.25 1.18 -1.91; Br(Y) -1.91 -0.99 -1.33; H(H) -1.29 -0.08 -2.38; N -1.88 -1.87 1.01; Ta -2.70 1.67 -0.90; Ta 1.06 2.98 -1.25; N -1.02 3.28 -0.47; N -0.40 -2.00 -3.17; N 2.63 1.92 -2.21; Ta -0.88 2.11 -3.48; N -3.77 0.58 -2.38; N -2.53 2.75 -2.81; N 0.09 3.81 -2.81; Ta -0.32 -0.93 -4.80; N -3.22 -2.87 -2.41; N -1.66 0.64 -4.61", "rates": {"25 °C": {"log10_prefactor_per_s": 13.8, "log10_rate_once_there_per_s": 9.3, "log10_rate_at_1_bar_per_s": -66.2, "its_range_over_the_methods": [-74.2, -54.8], "free_energy_of_reaction_eV": 2.83}, "400 °C": {"log10_prefactor_per_s": 13.4, "log10_rate_once_there_per_s": 11.4, "log10_rate_at_1_bar_per_s": -26.9, "its_range_over_the_methods": [-30.4, -21.9], "free_energy_of_reaction_eV": 3.49}, "900 °C": {"log10_prefactor_per_s": 13.4, "log10_rate_once_there_per_s": 12.2, "log10_rate_at_1_bar_per_s": -13.4, "its_range_over_the_methods": [-15.4, -10.5], "free_energy_of_reaction_eV": 4.34}}}}, {"cell": 3, "atoms_M_and_X": [93, 57], "chosen_for": "being typical", "outcome": "Once put beside the bond, the molecule falls apart with no barrier. It was let go from a structure that the potential had relaxed with the molecule held together, which is no minimum, and which r²SCAN+rVV10 at 400 eV puts about 5.5 eV over the free gas. M and X stay bonded in the products.", "over_the_free_gas_and_the_bare_film_eV": {"products": {"r²SCAN+rVV10": 2.13, "r²SCAN": 2.61, "rev-vdW-DF2": 1.97, "PBE0-D3(BJ)": 1.67}}, "r²SCAN+rVV10": {"zero-point_energies_to_add_eV": {"products": 0.2}, "bare_film": {"M's_neighbours_Å": "N 1.97, N 2.00, N 2.05, N 2.08, N 2.18, N 2.33", "X's_neighbours_Å": "Ta 1.87, Ta 2.09, Ta 2.18", "angles_at_X_from_M_degrees": [92, 95], "distances_Å": {"M–X": 2.18}, "Bader_charges": {"M": 2.54, "X": -1.46}, "gap_at_Γ_eV": {"r²SCAN+rVV10": 1.68, "PBE0-D3(BJ)": 3.05}}, "products": {"distances_Å": {"M–X": 2.25, "M–Y": 3.25, "Y–H": 2.47, "X–H": 1.02}, "Bader_charges": {"M": 2.51, "X": -1.47, "Y": -0.59, "H": 0.42}, "Y's_neighbours_Å": "Ta 2.59, Ta 2.63, Ta 2.71, Ta 2.73, Ta 3.25", "other_bonds_changed": {"made": {"N–Ta": 1, "Ta–Br(Y)": 4}, "parted": {"N–Ta": 1}}, "gap_at_Γ_eV": {"r²SCAN+rVV10": 1.59, "PBE0-D3(BJ)": 2.95}}, "atoms_about_M_in_the_products_Å": "Ta(M) 0.00 0.00 0.00; N 0.84 -1.01 -1.43; N 1.48 1.15 0.67; N -0.70 1.39 -1.27; N -1.84 -0.94 -0.01; N(X) 0.01 -0.65 2.15; N -1.12 1.35 1.58; H(H) 0.74 -1.35 2.26; Ta -1.92 -1.23 1.93; Ta -1.51 2.59 0.06; Ta 0.61 1.28 2.89; Br(Y) -0.27 -3.12 0.86; N 2.46 -2.01 0.94; Ta 0.04 -3.17 -1.83; N 2.35 -0.06 3.25; N -1.57 -2.79 3.17; Ta 3.20 -1.85 2.92; N -1.60 -4.30 -1.28; Ta 2.08 -4.17 1.22; N 1.74 -3.24 3.14; Ta -0.03 -3.19 4.24; N 0.92 -5.39 0.21; Ta -1.05 -5.55 0.24", "rates": {"25 °C": {"free_energy_of_reaction_eV": 2.81}, "400 °C": {"free_energy_of_reaction_eV": 3.48}, "900 °C": {"free_energy_of_reaction_eV": 4.34}}}}, {"cell": 3, "atoms_M_and_X": [95, 39], "chosen_for": "a low top", "outcome": "Once put beside the bond, the molecule falls apart with no barrier. It was let go from a structure that the potential had relaxed with the molecule held together, which is no minimum, and which r²SCAN+rVV10 at 400 eV puts about 2.0 eV over the free gas. M and X stay bonded in the products.", "over_the_free_gas_and_the_bare_film_eV": {"products": {"r²SCAN+rVV10": -0.11, "r²SCAN": 0.39, "rev-vdW-DF2": -0.03, "PBE0-D3(BJ)": -0.55}}, "r²SCAN+rVV10": {"zero-point_energies_to_add_eV": {"products": 0.17}, "bare_film": {"M's_neighbours_Å": "N 1.93, N 2.04, N 2.06, N 2.21, N 2.28, N 2.31", "X's_neighbours_Å": "Ta 1.92, Ta 2.06, Ta 2.11", "angles_at_X_from_M_degrees": [103, 119], "distances_Å": {"M–X": 2.06}, "Bader_charges": {"M": 2.61, "X": -1.53}, "gap_at_Γ_eV": {"r²SCAN+rVV10": 1.68, "PBE0-D3(BJ)": 3.05}}, "products": {"distances_Å": {"M–X": 2.37, "M–Y": 2.84, "Y–H": 2.27, "X–H": 1.03}, "Bader_charges": {"M": 2.58, "X": -1.46, "Y": -0.58, "H": 0.41}, "Y's_neighbours_Å": "Ta 2.70, Ta 2.84, Ta 2.91, Ta 3.24", "other_bonds_changed": {"made": {"N–Ta": 1, "Ta–Br(Y)": 2}, "parted": {"N–Ta": 1}}, "gap_at_Γ_eV": {"r²SCAN+rVV10": 1.63, "PBE0-D3(BJ)": 2.99}}, "atoms_about_M_in_the_products_Å": "Ta(M) 0.00 0.00 0.00; N -0.52 1.63 -0.95; N -1.94 0.17 0.55; N 1.08 1.12 1.34; N -0.82 -1.77 -0.99; N(X) 1.94 -1.09 0.82; N 0.85 -0.17 -2.27; H(H) 1.65 -1.40 1.77; Br(Y) -0.52 -2.03 1.93; N 3.12 0.71 -0.75; Ta 3.12 0.65 1.33; Ta -2.68 -0.19 2.56; Ta 2.61 -2.72 0.01; N 0.96 -3.73 -0.08; N 3.04 -2.11 -1.70; N -2.00 -1.35 4.08; N 4.55 -0.75 2.11; N 2.48 -4.03 1.93; Ta -1.03 -3.24 4.29; N -0.39 -4.70 3.06", "rates": {"25 °C": {"free_energy_of_reaction_eV": 0.53}, "400 °C": {"free_energy_of_reaction_eV": 1.15}, "900 °C": {"free_energy_of_reaction_eV": 1.96}}}}], "run_times": ["r²SCAN+rVV10 relaxation of the film alone, in VASP, 3 runs (112 atoms): 707 to 14,136 s each on 16 vCPUs (AMD EPYC, Intel Xeon).", "a search for the reaction's paths with the learned potential PET-MAD and D3(BJ), 3 runs (114 atoms): 5,566 to 10,214 s each on 8 vCPUs (AMD EPYC, Intel Xeon).", "r²SCAN+rVV10 search for the saddle and its two sides, in VASP, with the learned potential PET-MAD choosing the steps, 8 runs (114 atoms): 1,600 to 8,241 s each on 16 vCPUs (AMD EPYC, Intel Xeon).", "r²SCAN+rVV10 relaxation of the products, in VASP, with the learned potential PET-MAD choosing the steps, 8 runs (114 atoms): 570 to 2,480 s each on 16 vCPUs (AMD EPYC, Intel Xeon).", "single points in r²SCAN+rVV10, then rev-vdW-DF2, then r²SCAN, then PBE0-D3(BJ), in VASP, 14 runs (2 to 114 atoms): 338 to 11,184 s each on 16 vCPUs (AMD EPYC, Intel Xeon).", "r²SCAN+rVV10 vibrations of the reacting atoms, by finite differences, in VASP, 18 runs (112 to 114 atoms): 1,312 to 5,362 s each on 16 vCPUs (AMD EPYC, Intel Xeon).", "r²SCAN+rVV10 single points with no spin, opposed spins and as a triplet, in VASP, 9 runs (114 atoms): 975 to 4,318 s each on 16 vCPUs (AMD EPYC, Intel Xeon).", "r²SCAN+rVV10 relaxation of the film once the gas is taken out, in VASP, with the learned potential PET-MAD choosing the steps, 8 runs (112 atoms): 726 to 1,865 s each on 16 vCPUs (AMD EPYC, Intel Xeon).", "r²SCAN+rVV10 relaxation and vibrations of the free gas, in VASP (2 atoms): 370 s on 16 vCPUs (AMD EPYC)."]}